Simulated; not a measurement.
{"formula": "La3RuAu2", "space_group": "Cmmm", "property": "plasma frequency and Fermi velocity", "method": {"name": "r²SCAN", "program": "The DFT code and BoltzTraP2 26.3.1", "known_error": "In our tests on 28 metals, its plasma frequencies missed the measured ones by 13% in the median and were mostly too high, most of all in the magnets Fe and FeSn, at 1.7 and 2.6 times the measured."}, "notes": ["BoltzTraP2 interpolated the bands from 793 irreducible k-points. The sums over the Fermi surface are at 300 K, without spin–orbit coupling. The plasma frequency is Drude's, unscreened. All electrons are taken to have one mean free path λ, which isn't calculated. Correlations that make electrons heavier are left out."], "structure": {"cell": {"a": 5.276, "b": 15.472, "c": 7.461}, "sites": [["La", "4k", 0, 0, 0.2354], ["La", "8n", 0, 0.3263, 0.2349], ["Ru", "4i", 0, 0.1814, 0], ["Au", "2b", 0.5, 0, 0], ["Au", "2c", 0.5, 0, 0.5], ["Au", "4j", 0, 0.1594, 0.5]], "relaxed_in": "r²SCAN", "starting_structure": "a calculated one from the Alexandria database"}, "values": {"plasma_frequency_eV": 3.74, "rms_fermi_velocity_1e5_m_per_s": 4.58, "resistivity_times_mean_free_path_1e-16_ohm_m2": 17.0, "lowest_plasma_frequency_eV": 3.52, "highest_plasma_frequency_eV": 3.9, "resistivity_times_mean_free_path_along_best_axis_1e-16_ohm_m2": 16.3, "resistivity_times_mean_free_path_along_worst_axis_1e-16_ohm_m2": 18.4}, "ground_state": {"method": "r²SCAN", "program": "dft", "energy_above_hull_meV_per_atom": 73, "magnetic_order": "none"}, "notes_on_the_results": {"notes": ["The plasma frequency is 3.90 eV along c, 3.78 along a and 3.52 along b, with a root mean square of 3.74. On their own k-mesh, these sums have 0.65 states per eV and atom at the Fermi level.", "The resistivity times λ is 16.3 × 10⁻¹⁶ Ω m² along a, 16.4 along c and 18.4 along b, with a harmonic mean of 17.0."]}, "run_times": {"this_property": ["r²SCAN single point with band energies, 7 runs (12 atoms, 144 k-points): from 14 s (bands at 60 k-points) to 67 s (bands at 793 k-points) on 16 vCPUs (AMD EPYC), summing to 3.8 min.", "BoltzTraP2, band interpolation and Boltzmann transport, 4 runs (12 atoms, 8 bands): from 3 s (60 irreducible k-points) to 4 s (793 irreducible k-points) on 4 vCPUs (AMD EPYC), summing to 14 s.", "Together these used 62 vCPU-minutes."]}}